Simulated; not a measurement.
{"formula": "Zr3N4", "space_group": "Pnma", "property": "barrier to an ion's migration", "of": {"ion": "N", "charge": -3, "mechanism": "vacancy", "path": "the easiest"}, "method": {"name": "r²SCAN in a supercell, on paths from nudged elastic bands in the learned potential PET-MAD", "program": "The DFT code, with UPET 0.3.1 and ASE 3.30 for the paths", "known_error": ""}, "notes": ["The barrier is the least energy, above the lowest form of one isolated vacancy, at which the hops that were found join into an endless path. The energy to make the vacancy, its binding to other defects, and zero-point motion are left out.", "The supercell has 84 atoms and repeats every 9.8 Å, with the crystal's lattice held. The vacancy is made by removing N³⁻, against a uniform background charge, so no polaron goes with it. A real vacancy may take a lower charge than that.", "The potential's own figures come from structures that the learned potential PET-MAD relaxed and DFT didn't. The potential was trained on r²SCAN, and has no notion of charge.", "An element's sites are numbered in the order in which the structure lists them.", "The search follows a limited number of forms and hops, and can miss a lower path.", "Fixed settings of the search for hops, unless a run says otherwise: BFGS relaxes the defect's forms to 0.015 eV/Å or for 150 steps, whichever comes first. Each hop is first relaxed halfway along, in up to 5 of the roomiest ways past the atoms in between. Only hops that may bear on a barrier, and a few more, get a band, by one of those ways. Another way gets one only if its middle lies below that band's top, so a lower way can be missed. A band starts with 5 to 9 images between its ends, and has springs of 1 eV/Å² and the improved tangent. FIRE moves it to 0.3 eV/Å or for 25 steps, and then, with its top image climbing and looser limits for the others, to 0.04 eV/Å or for 80 steps. A band that passes a resting place is split there. A top image that hasn't settled is then moved on its own, by BFGS. A hop is given up if its ends relax to other places, if over 0.12 eV/Å is left on its top image, or if an atom jumps over 2.2 Å between images. In a larger cell BFGS relaxes each form and saddle to 0.01 eV/Å or for 110 steps, with a saddle kept from moving along its unstable mode, or along its band if none is found. It counts as lost there if its fastest atom's distance to one of its 4 nearest neighbours changes by over 0.3 Å. Any band still running 120 minutes into the search is stopped, and so is any relaxation at 180 minutes.", "Fixed settings of the denser bands in PET-MAD: up to 12 hops that still have no saddle, and may decide the easiest path or the barrier that was asked for, get such bands from two starts, and keep the lower. Those have 7 to 35 images between their ends, whatever number the run has set, and springs of 5 eV/Å². FIRE moves them whole for up to 250 steps, and only then do their top images climb, by BFGS. They are given up 220 minutes into the search, and in this potential the search's other two limits on time are 180 minutes longer than usual.", "Fixed settings of DFT's correction of a hop: it takes up to 10 quasi-Newton steps, which start from the potential's force constants and move no atom over 0.2 Å. They end once the next is predicted to change the energy by under 0.02 eV, or 0.06 after the last that is allowed, and that change is added. A saddle whose first forces reach 0.15 eV/Å (rms) is also tested by a step off it, if any step is left.", "The remaining notes are on the crystal's structure and ground state.", "The gap in r²SCAN is typically 20 to 30% too narrow, by our tests."], "caution": "Some of these results are doubtful; see the notes after them.", "values": {"barrier_eV": 1.62, "path_crosses_the_crystal": "along b", "hops_calculated_in_DFT": [{"between": "N1 and N3", "length_Å": 3.09, "saddle_above_the_lowest_form_eV": 1.62}, {"between": "N1 and N2", "length_Å": 2.87, "saddle_above_the_lowest_form_eV": 1.69}, {"between": "N4 and N3", "length_Å": 2.98, "direction": "along ⟨120⟩", "saddle_above_the_lowest_form_eV": 1.87}, {"between": "N1 and N2", "length_Å": 3.1, "direction": "along ⟨120⟩", "saddle_above_the_lowest_form_eV": 1.96}, {"between": "N4 and N4", "length_Å": 2.67, "saddle_above_the_lowest_form_eV": 2.06}], "energy_above_the_lowest_form_eV": {"N1": 0.0, "N4": 0.54}, "neighbours_of_the_moving_ion": {"at_the_limiting_saddle": "3 Zr at 2.05 to 2.20 Å and 5 N at 2.69 to 3.15 Å", "nearest_other_atom_there": "Zr at 2.80 Å", "nearest_Zr_there_had_they_not_moved": "1.78 to 2.24 Å", "nearest_Zr_when_it_is_on_its_lattice_site": "5 at 2.32 to 2.38 Å"}, "by_the_learned_potential_alone": {"barrier_without_size_correction_eV": 1.75, "energies_along_the_limiting_hop_without_size_correction_eV": [0.0, 0.55, 1.37, 1.72, 1.75, 1.38, 0.92], "limiting_hop_bows_by_Å": 0.5}}, "structure": {"cell": {"a": 9.797, "b": 3.282, "c": 10.817}, "sites": [["Zr", "4c", 0.0691, 0.25, 0.1249], ["Zr", "4c", 0.1069, 0.25, 0.5935], ["Zr", "4c", 0.2308, 0.25, 0.8529], ["N", "4c", 0.006, 0.25, 0.7745], ["N", "4c", 0.2624, 0.25, 0.2151], ["N", "4c", 0.3567, 0.25, 0.4819], ["N", "4c", 0.397, 0.25, 0.9723]], "relaxed_in": "r²SCAN", "starting_structure": "a calculated one from the Materials Project"}, "ground_state": {"method": "r²SCAN", "program": "dft", "energy_above_hull_meV_per_atom": 0, "magnetic_order": "none"}, "notes_on_the_results": {"notes": ["As the potential relaxes it in this supercell, without DFT, the vacancy is lowest at N1. It is 0.09 eV higher at N4, 0.83 eV higher at N2 and 0.90 eV higher at N3.", "The barrier isn't corrected for the strain between the defect and its periodic copies, which is often worth 0.1 eV. The potential's correction, from a cell of 168 atoms (13.9 Å), wasn't applied, since the potential misses r²SCAN's energy for a form or saddle here by over 0.2 eV. With the larger cell's energies, the potential's own barrier would go from 1.75 to 1.67 eV. No elastic band was run there, and its forms and saddles were only relaxed again, so one of them may have turned into another. By a sum over point charges, the charge's interaction with its copies makes the barrier too high by about 0.8 eV divided by the static permittivity, which wasn't calculated.", "On the potential's vacancy and saddle, r²SCAN found forces of 0.17 eV/Å (rms). Relaxing them in r²SCAN moved atoms by up to 0.19 Å. That took 1 step for the vacancy and 2 steps for the saddle.", "Of 19 candidate hops, the potential has a finished band for 9. With no correction for the cell's size, it has the limiting hop's top at 1.75 eV. The lowest hops that this calculation left to the potential are one from N1 to N4, of 2.88 Å along ⟨102⟩, with its top at 1.22 eV; one from N4 to N2, of 2.94 Å along ⟨102⟩, at 1.29 eV; one from N1 to N3, of 3.01 Å in the ac plane, at 1.79 eV. Those with no finished band include one from N4 to N4, of 3.28 Å along b, whose roughly relaxed middle lies at 2.74 eV.", "Joining hops into one network in all three directions takes 1.87 eV, by a calculation that rests partly on structures which only the potential relaxed.", "In the supercell the potential has 1.83 eV for the saddle that limits its own easiest path, and on the same structures, with no atom moved, a second potential, PET-OMat, has 1.75 eV."]}, "run_times": {"this_property": ["The learned potential PET-MAD, relaxations and nudged elastic bands for a vacancy's hops, then single points of the smaller cell in PET-OMat (83 atoms, at least 9 paths, minima and saddles relaxed again with 167 atoms): 8.6 min on 16 vCPUs (AMD EPYC).", "The learned potential PET-MAD, finite-difference Hessian to precondition DFT's steps, 7 runs (83 atoms): 53 to 89 s each on 4 vCPUs, summing to 8.8 min.", "r²SCAN single point, 17 runs (83 atoms, 1 k-point, charged cell): 22 to 39 s each on 4 vCPUs, summing to 8.6 min.", "r²SCAN single point, 5 runs (83 atoms, 1 k-point, charged cell): 21 to 24 s each on 4 vCPUs (AMD EPYC), summing to 1.9 min.", "Together these used 3.6 vCPU-hours."]}}